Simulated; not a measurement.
{"formula": "K6CoSe4", "space_group": "P6_3mc", "property": "surface energy and band edges", "of": {"face": "(1 0 -1 0)", "termination": "K, with 2 K at 0.82 Å beneath it as cut"}, "method": {"name": "r²SCAN+rVV10 on a slab, with HSE06 for the band edges that are marked so", "program": "dft", "known_error": "Magnets with a gap are untested, and on ten faces of other crystals ionisation energies were on average 0.8 eV too low in r²SCAN and 0.4 eV off in HSE06, and up to 1.7 and 1.1 too low."}, "notes": ["The slab was started in the crystal's magnetic order, and no other was tried at the face.", "The band edges are the crystal's own, and leave out the face's states in the gap.", "The moments are sizes, for each element's outermost atoms, however deep those lie. Each is within a sphere whose radius is about 0.4 of its atom's shortest bond, so a change in that bond at the face changes the value by that alone.", "The cut breaks 12.7 K–Se (3.22 to 3.73 Å) bonds per nm², for the two new faces together.", "The slab's atoms weren't shaken in DFT, so any distortion that orders the orbitals at the face may have been missed. In our tests with a U on six faces whose ions have a choice of orbitals, shaking lowered two surface energies, by 12 and 23%.", "The slab is bare and stoichiometric. A learned potential (PET-OMat) chose its cut and starting positions, from which r²SCAN+rVV10 relaxed it, with its middle held. A reconstruction may have been missed.", "The remaining notes are on the crystal's structure and ground state.", "Without a U, the gap in r²SCAN+rVV10 of a compound with moments on an open d shell can be several times too narrow.", "r²SCAN+rVV10 can choose the wrong magnetic order, or give one to a crystal that really has none."], "caution": "Some of these results are doubtful; see the notes after them.", "structure": {"cell": {"a": 10.106, "c": 7.803}, "sites": [["K", "6c", 0.147, 0.853, 0], ["K", "6c", 0.4736, 0.5264, 0.3174], ["Co", "2b", "1/3", "2/3", 0.7021], ["Se", "2b", "1/3", "2/3", 0.0201], ["Se", "6c", 0.198, 0.802, 0.6028]], "relaxed_in": "r²SCAN+rVV10", "starting_structure": "a calculated one from the Materials Project", "slab": {"atoms": 66, "thickness_A": 26.3, "surface_cell": {"a": 7.8, "b": 10.11, "gamma": 90.0}}}, "values": {"surface_energy_J_per_m2": 0.34, "ionisation_energy_eV": 2.55, "electron_affinity_eV": 0.93, "ionisation_energy_hse06_eV": 3.27, "electron_affinity_hse06_eV": 0.63, "gap_at_face_eV": 1.52, "filled_surface_states_above_valence_top_eV": 0.1, "tensile_surface_stress_averaged_over_directions_N_per_m": 0.0, "outer_atoms_move_out_from_slab_middle_A": {"K": -0.24}, "moment_within_spheres_of_topmost_atoms_μB": {"Co": 2.43}, "their_moment_within_spheres_in_the_crystal_μB": {"Co": 2.42}}, "ground_state": {"method": "r²SCAN+rVV10", "program": "dft", "energy_above_hull_meV_per_atom": 0, "magnetic_order": "antiferromagnetic"}, "notes_on_the_results": {"notes": ["Those differ slightly, which adds to the error of any difference between the runs, and can by itself fail a check."]}, "run_times": {"this_property": ["The learned potential PET-OMat, first guess at the structure, which DFT may not use (22 atoms): 10 s on 4 vCPUs (Intel Xeon).", "The learned potential PET-OMat, screening and relaxations of candidate slabs, 4 runs: from 86 s (at most 96 atoms, 1 face) to 4.9 min (at most 96 atoms, 11 faces) on 16 vCPUs, summing to 11 min.", "r²SCAN+rVV10 relaxation in a fixed cell, 7 runs (spin-polarised, cell with vacuum): from 90 s (44 atoms, 6 k-points, 5 steps) to 7.2 min (88 atoms, 2 k-points, 7 steps) on 16 vCPUs (AMD EPYC), summing to 26 min.", "r²SCAN+rVV10 relaxation in a fixed cell, 2 runs (spin-polarised, cell with vacuum): 6.8 min (88 atoms, 15 k-points, 4 steps) and 13 min (132 atoms, 6 k-points, 6 steps) on 32 vCPUs (AMD EPYC).", "r²SCAN+rVV10 single point, 18 runs (spin-polarised): from 37 s (44 atoms, 4 k-points, cell with vacuum) to 18 min (132 atoms, 4 k-points, cell with vacuum) on 16 vCPUs (AMD EPYC), summing to 88 min.", "r²SCAN+rVV10 single point, 2 runs (22 atoms, spin-polarised): 38 s (16 k-points) and 72 s (18 k-points) on 4 vCPUs (AMD EPYC).", "r²SCAN+rVV10 single point, 2 runs (spin-polarised, cell with vacuum): 12 min (88 atoms, 28 k-points) and 61 min (132 atoms, 24 k-points) on 32 vCPUs (Intel Xeon).", "r²SCAN+rVV10 single point with band energies, 3 runs (6 k-points, spin-polarised, cell with vacuum): from 4.5 min (66 atoms, bands at 14 k-points) to 29 min (132 atoms, bands at 14 k-points) on 16 vCPUs (AMD EPYC), summing to 45 min.", "r²SCAN+rVV10 single point with band energies (22 atoms, 12 k-points, bands at 1 k-point, spin-polarised): 32 s on 4 vCPUs (AMD EPYC).", "r²SCAN+rVV10 single point with band energies (88 atoms, 28 k-points, bands at 17 k-points, spin-polarised, cell with vacuum): 38 min on 32 vCPUs (Intel Xeon).", "HSE06 single point, 3 runs (spin-polarised): from 63 s (22 atoms, 12 k-points) to 8.7 min (66 atoms, 2 k-points, cell with vacuum) on 16 vCPUs (AMD EPYC), summing to 15 min.", "HSE06 single point, 2 runs (spin-polarised, cell with vacuum): 12 min (88 atoms, 2 k-points) and 32 min (66 atoms, 6 k-points) on 32 vCPUs (Intel Xeon).", "r²SCAN+rVV10 single point, 2 runs (66 atoms, spin-polarised, cell with vacuum): 7.3 min (4 k-points) and 87 min (36 k-points) on 16 vCPUs (AMD EPYC).", "Together these used 167 vCPU-hours.", "These runs were for 5 cuts of its faces together."]}}